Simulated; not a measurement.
{"formula": "InSe3", "space_group": "P1", "property": "refractive index and optical absorption", "method": {"name": "r²SCAN+rVV10 by independent particles, moved to HSE06's gap, without excitons, local fields, phonons or spin–orbit coupling", "program": "dft", "known_error": "In our tests on 54 crystals with direct gaps over 1.2 eV, it missed the refractive index measured below the gap by 3% on average, while Abbe numbers were about a quarter too high, and absorption near the edge was often only half the measured."}, "notes": ["Local fields would lower the index and the absorption most for light polarised perpendicular to its layers. In our tests on four layered semiconductors, that index less the one within the layers was 0.2 to 0.6 too high, so a large birefringence may be half the real one, and a small one many times too small or of the wrong sign.", "The onsets share the error of HSE06's gap. In our tests on 150 semiconductors to which it gave 1 to 4 eV, HSE06 missed the measured gap by 0.3 eV on average, and was up to about 1 eV too narrow in ionic ones.", "Coordinates of k are in the reciprocal axes of the conventional cell."], "caution": "Some of these results are doubtful; see the notes after them.", "values": {"refractive_index_at_long_wavelengths": 2.84, "electronic_permittivity": 8.04, "refractive_index_at_589_nm": 3.31, "refractive_index_at_589_nm_by_polarisation": {"nearly perpendicular to the bc plane": 2.97, "at 38° from b": 3.34, "at 16° from c": 3.61}, "birefringence_at_long_wavelengths": 0.371, "birefringence_at_589_nm": 0.64, "abbe_number": null, "onset_of_direct_absorption_at_1_per_μm_eV": 1.68, "onset_above_band_gap_eV": 0.23, "onset_of_direct_absorption_at_10_per_μm_eV": 2.43, "direct_absorption_at_589_nm_per_μm": 4.8, "efficiency_of_an_ideal_solar_cell_0.5_μm_thick_by_direct_absorption_percent": 24.9}, "structure": {"cell": {"a": 4.08, "b": 6.962, "c": 8.953, "alpha": 69.69, "beta": 78.94, "gamma": 77.81}, "sites": [["In", "1a", 0, 0, 0], ["In", "1a", 0.4384, 0.7102, 0.3878], ["Se", "1a", 0.03, 0.6368, 0.2178], ["Se", "1a", 0.0359, 0.0206, 0.7051], ["Se", "1a", 0.2864, 0.4695, 0.6763], ["Se", "1a", 0.3289, 0.1021, 0.3473], ["Se", "1a", 0.3964, 0.2156, 0.0603], ["Se", "1a", 0.8138, 0.7211, 0.724]], "relaxed_in": "r²SCAN+rVV10", "starting_structure": "a calculated one from the Alexandria database"}, "ground_state": {"method": "r²SCAN+rVV10", "program": "dft", "energy_above_hull_meV_per_atom": 63, "magnetic_order": "none"}, "notes_on_the_results": {"notes": ["Every transition is moved up by 0.56 eV, which makes the least direct gap 1.54 eV, as in HSE06. The band gap in HSE06 is 1.45 eV, and without phonons nothing is absorbed between the two.", "The transition across r²SCAN+rVV10's least direct gap, at a point near k = (0.02, 0, −0.31), is weak: its Kane energy 2|p|²/m is 0.11 eV, as a mean over polarisations. The first transition at that point whose mean Kane energy is 1 eV or more lies 1.15 eV higher.", "Some polarisation reaches 1 per μm at 1.62 eV, and at 2.18 eV all of them do, a spread of 0.56 eV. The first polarisation lies at 44° from c and the last nearly perpendicular to the ac plane, 82° apart.", "Up to 9 eV, the mean ε₂, smoothed, has peaks of 9.2 at 4.2 eV and 7.0 at 6.9 eV.", "Light of 589 nm lies above the direct gap, so the index there is the real part of a complex one, which we haven't tested and which can change fast with the wavelength. The mean index rises by 0.3282 from 656 to 486 nm, for an Abbe number of 7.1, which doesn't count, since the crystal absorbs at or near those wavelengths.", "Sunlight (AM1.5G) offers 30.9 mA/cm² above the band gap of 1.45 eV, of which a film 500 nm thick on a mirror, with no reflection at its front, absorbs 23.6 by direct transitions. With only the radiative loss of a perfect absorber with that gap, a film's efficiency would be 24.9%.", "Spin–orbit coupling, which is left out, narrows the band gap by 0.06 eV, and may move the onsets by as much.", "The remaining notes are on the crystal's structure and ground state.", "At its size, the gap in r²SCAN+rVV10 is typically 20 to 40% too narrow, by our tests, and can be under half the real one."]}, "run_times": {"this_property": ["HSE06 single point with band energies (8 atoms, 84 k-points, bands at 5 k-points): 49 s on 16 vCPUs (AMD EPYC).", "r²SCAN+rVV10 single point with independent-particle optics, 2 runs (8 atoms, 80 k-points): 54 s (1 k-point for the optics, 14 empty bands) and 13 min (42 empty bands) on 4 vCPUs (AMD EPYC).", "Together these used 70 vCPU-minutes."]}}